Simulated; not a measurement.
{"formula": "Y2MgAg6", "space_group": "C2/m", "property": "plasma frequency and Fermi velocity", "method": {"name": "r²SCAN", "program": "The DFT code and BoltzTraP2 26.3.1", "known_error": "In our tests on 28 metals, its plasma frequencies missed the measured ones by 13% in the median and were mostly too high, most of all in the magnets Fe and FeSn, at 1.7 and 2.6 times the measured."}, "notes": ["BoltzTraP2 interpolated the bands from 7572 irreducible k-points. The sums over the Fermi surface are at 300 K, without spin–orbit coupling. The plasma frequency is Drude's, unscreened. All electrons are taken to have one mean free path λ, which isn't calculated. Correlations that make electrons heavier are left out."], "structure": {"cell": {"a": 5.219, "b": 15.531, "c": 5.174, "beta": 119.06}, "sites": [["Y", "4g", 0, 0.1611, 0], ["Mg", "2c", 0, 0, 0.5], ["Ag", "4i", 0.3649, 0, 0.1879], ["Ag", "8j", 0.1679, 0.3333, 0.3357]], "relaxed_in": "r²SCAN", "starting_structure": "a calculated one from the Alexandria database"}, "values": {"plasma_frequency_eV": 4.12, "rms_fermi_velocity_1e5_m_per_s": 5.23, "resistivity_times_mean_free_path_1e-16_ohm_m2": 16.6, "lowest_plasma_frequency_eV": 3.9, "highest_plasma_frequency_eV": 4.35, "resistivity_times_mean_free_path_along_best_axis_1e-16_ohm_m2": 14.9, "resistivity_times_mean_free_path_along_worst_axis_1e-16_ohm_m2": 18.8}, "ground_state": {"method": "r²SCAN", "program": "dft", "energy_above_hull_meV_per_atom": 69, "magnetic_order": "none"}, "notes_on_the_results": {"notes": ["The plasma frequency is 4.35 eV at 6° from [101], 4.08 at 6° from [10−1] and 3.90 along b, with a root mean square of 4.12. On their own k-mesh, these sums have 0.48 states per eV and atom at the Fermi level.", "The resistivity times λ is 14.9 × 10⁻¹⁶ Ω m² at 18° from the normal to the bc plane, 16.5 at 18° from c and 18.8 along b, with a harmonic mean of 16.6."]}, "run_times": {"this_property": ["r²SCAN single point with band energies, 18 runs (9 atoms, 320 k-points): from 17 s (bands at 136 k-points) to 53 s (bands at 946 k-points) on 16 vCPUs (Intel Xeon), summing to 9.8 min.", "BoltzTraP2, band interpolation and Boltzmann transport, 4 runs (9 atoms, 6 bands): from 4 s (136 irreducible k-points) to 29 s (2,504 irreducible k-points) on 4 vCPUs (AMD EPYC), summing to 46 s.", "BoltzTraP2, band interpolation and Boltzmann transport (9 atoms, 6 bands, 7,572 irreducible k-points): 2.8 min on 32 vCPUs (AMD EPYC).", "Together these used 4.1 vCPU-hours."]}}